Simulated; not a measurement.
{"formula": "RbNaHg4", "space_group": "P6/mmm", "property": "electric field gradients and quadrupole couplings", "method": {"name": "r²SCAN", "program": "dft", "known_error": "These runs use's own PAW data, which differ from the ground state's."}, "notes": ["The gradients are for atoms at rest. Vzz is the tensor's principal value of largest size. A coupling is the size of eQVzz/h, for the isotope's tabulated quadrupole moment Q (Stone, IAEA, INDC(NDS)-0833, 2021).", "Spin–orbit coupling is left out, which can move the gradients at and beside Hg. In our tests it moved some heavy elements' by next to nothing, and Bi's in Bi₂Se₃ by over half.", "We haven't compared a gradient at Hg with measurement, so the known error doesn't cover it."], "caution": "Some of these results are doubtful; see the notes after them.", "values": {"sites": {"Rb": {"Vzz_1e21_V_per_m2": -0.37, "asymmetry": 0.0, "isotope": "87Rb", "quadrupole_coupling_size_MHz": 1.2, "highest_NQR_line_MHz": 0.601}, "Na": {"Vzz_1e21_V_per_m2": 0.73, "asymmetry": 0.0, "isotope": "23Na", "quadrupole_coupling_size_MHz": 1.84, "highest_NQR_line_MHz": 0.92}, "Hg": {"Vzz_1e21_V_per_m2": 16.8, "asymmetry": 0.0, "Vzz_axis": "along c (towards a neighbouring Hg)", "isotope": "201Hg", "quadrupole_coupling_size_MHz": 157, "highest_NQR_line_MHz": 78.7}}}, "structure": {"cell": {"a": 5.167, "c": 7.944}, "sites": [["Rb", "1a", 0, 0, 0], ["Na", "1b", 0, 0, 0.5], ["Hg", "4h", "1/3", "2/3", 0.3063]], "relaxed_in": "r²SCAN", "starting_structure": "a calculated one from the Open Quantum Materials Database"}, "ground_state": {"method": "r²SCAN", "program": "dft", "energy_above_hull_meV_per_atom": 0, "magnetic_order": "none"}, "notes_on_the_results": {"notes": ["At Rb and Na, a coarser mesh of k-points may change the gradient by up to a quarter, or by 0.04 × 10²¹ V/m² where it is small."]}, "run_times": {"this_property": ["r²SCAN single point with electric field gradients (6 atoms, 2,816 k-points): 86 s on 4 vCPUs (Intel Xeon).", "r²SCAN single point with electric field gradients on a coarser k-mesh as a check (6 atoms, 1,176 k-points): 34 s on 4 vCPUs (Intel Xeon).", "Together these used 8.0 vCPU-minutes."]}}